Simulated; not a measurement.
{"formula": "TaMoFe4", "space_group": "F-43m", "property": "magnetic ground state among collinear orders", "method": {"name": "r²SCAN", "program": "dft", "known_error": "On metals of V to Ni other than oxides and halides in our tests, it told rightly whether a magnet has a net moment or is an antiferromagnet in 82 of 96, made strong magnets' net moments 14% too large on average, and gave moments to 13 of 22 that have no magnetic order. Its competing phases and elements may have used any of our builds. Put on one zero, their energies agreed within 0.13 meV per atom in nine of ten, but about one magnetic run in fifty ended in another state."}, "notes": ["The moments are spins alone, and a site's is that within a sphere whose radius is about 0.4 of its atom's shortest bond.", "The values with spin–orbit coupling rest on a further run, with no atom moved and the spins started along c. All the others leave it out.", "Moments that are too large can reverse the polarisation's sign, as they do in iron.", "r²SCAN puts the magnetic metals Cr, Fe and Co too low in energy beside many of their compounds, so one that has been made can seem unstable, most of all where that element is among its competing phases.", "In our tests r²SCAN made most magnetic metals' net moments too large, a few by over half. A weak moment can be several times too large, and even a large one may not be real."], "caution": "Some of these results are doubtful; see the notes after them.", "structure": {"cell": {"a": 6.82}, "sites": [["Ta", "4a", 0, 0, 0], ["Mo", "4c", 0.25, 0.25, 0.25], ["Fe", "16e", 0.6247, 0.6247, 0.6247]], "relaxed_in": "r²SCAN", "starting_structure": "a calculated one from the Alexandria database"}, "values": {"magnetic_order": "ferromagnetic", "kind_of_order_is_decided_in_this_method": true, "net_moment_μB_per_formula_unit": 9.75, "magnetisation_T": 1.43, "site_moments_μB": {"Ta": -0.26, "Mo": 0.44, "Fe": 2.53}, "spin_polarisation_at_fermi_level_percent": -6, "with_spin_orbit": {"sizes_of_spin_moments_μB": {"Ta": 0.25, "Mo": 0.45, "Fe": 2.53}, "net_spin_moment_μB_per_formula_unit": 9.77}, "without_it_on_the_same_k_points": {"sizes_of_spin_moments_μB": {"Ta": 0.25, "Mo": 0.46, "Fe": 2.53}, "net_spin_moment_μB_per_formula_unit": 9.79}, "list_of_orders": [{"order": "parallel spins", "energy_meV_per_magnetic_atom": 0}, {"order": "spins opposed in 1/4 of the Fe–Fe pairs at 2.41 Å and half at 4.18 Å", "energy_meV_per_magnetic_atom": 44}, {"order": "spins opposed in 1/3 of the Fe–Fe pairs at 2.41 Å and 2/3 at 4.18 Å", "energy_meV_per_magnetic_atom": 134}, {"order": "spins opposed in 2/3 of the Fe–Fe pairs at 2.41 Å and 1/3 at 4.18 Å", "energy_meV_per_magnetic_atom": 238}]}, "ground_state": {"method": "r²SCAN", "program": "dft", "energy_above_hull_meV_per_atom": 77}, "notes_on_the_results": {"notes": ["By their coarse meshes of k-points, the list's energies can be several meV off.", "The polarisation is averaged over about 0.1 eV, and is negative since it favours the minority spin.", "The opposed moments on Ta are too small to count in the order's name, and over 0.5 μB they would make it ferrimagnetic.", "This is the lowest state found from nine collinear starts. The list's distances and energies, per Fe, are from rougher runs with fewer k-points, on the structure relaxed from parallel spins. With the two compared states relaxed and with the full k-points, the best other state lies 36 meV per Fe higher. The list leaves out further states, from +104 up."]}}